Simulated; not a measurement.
{"formula": "GaSe", "space_group": "P6_3mc", "property": "lattice thermal conductivity", "of": {"temperature_K": 300}, "method": {"name": "the phonons' Boltzmann equation with three-phonon, four-phonon and isotope scattering, and wave-like tunnelling between branches, on forces from r²SCAN+rVV10", "program": "The DFT code, phono3py 4.13 and FourPhonon 1.3, with our own scripts for the force constants", "known_error": "In our test of r²SCAN+rVV10 near 300 K on 14 crystals of layers or chains, and none of molecules, it was typically a factor of 1.4 from the measured value, and mostly too high."}, "notes": ["The conductivity is a mean over directions, for the perfect lattice as it is at 0 K, whether or not that survives to this temperature.", "The force constants were fitted to the forces in 84 randomly displaced supercells, with Born charges found by perturbation theory with r²SCAN.", "Across weak bonds the value is the least sure: in three layered crystals, other random supercells moved it by 11 to 24%, and the ratio of the best direction to the worst by up to 37%.", "The strongest bonds set the cubic forces' share, which says little of a loosely held atom.", "The carriers' medians are weighted by the heat that each mode carries, and that of the free path needn't be the product of the other two. These medians follow whichever modes still carry the heat, so more scattering can raise them.", "The carriers' speed along a direction is only its part that way, and the figures that name no direction are of the mean.", "Branches are counted from the lowest at each wavevector.", "The phonons' mesh has 507 wavevectors, and a listed mode's share of the heat is that of all its equivalent wavevectors together. The modes nearest Γ also stand for the longer waves that the mesh misses, so their shares, and those of the lowest frequencies, depend on the mesh.", "The grains' walls are taken to scatter every phonon. The values by axis within one grain have the bulk crystal's tunnelling.", "An element's sites are numbered in the order in which the structure lists them.", "Wavevectors q are in the reciprocal axes of the conventional cell.", "The remaining notes are on the crystal's structure and ground state.", "The gap in r²SCAN+rVV10 is typically 20 to 30% too narrow, by our tests."], "caution": "Some of these results are doubtful; see the notes after them.", "structure": {"cell": {"a": 3.755, "c": 32.175}, "sites": [["Ga", "2a", 0, 0, 0], ["Ga", "2a", 0, 0, 0.0756], ["Ga", "2b", "1/3", "2/3", 0.2496], ["Ga", "2b", "1/3", "2/3", 0.3252], ["Se", "2a", 0, 0, 0.2137], ["Se", "2a", 0, 0, 0.3612], ["Se", "2b", "1/3", "2/3", 0.464], ["Se", "2b", "1/3", "2/3", 0.6116]], "relaxed_in": "r²SCAN+rVV10", "starting_structure": "a measured one from the Crystallography Open Database"}, "values": {"conductivity_W_per_m_K": 17, "conductivity_by_axis_W_per_m_K": {"a": 25, "b": 25, "c": 1.2}, "isotopically_pure_conductivity_W_per_m_K": 18, "conductivity_in_100_nm_grains_W_per_m_K": 7.9, "conductivity_by_axis_within_one_100_nm_grain_W_per_m_K": {"a": 12, "b": 12, "c": 0.57}, "frequency_below_which_heat_is_carried_in_100_nm_grains_cm-1": {"50%": 65, "90%": 109}, "percent_of_heat_by_the_lowest_three_branches_in_100_nm_grains": 16, "lattice_thermal_diffusivity_mm2_per_s": 11, "isochoric_heat_capacity_MJ_per_m3_K": 1.59, "heat_carriers": {"median_free_path_nm": 120, "median_speed_km_per_s": 2.1, "median_lifetime_ps": 47, "percent_of_heat_capacity_that_carries_half_the_heat": 2.5}, "heat_carriers_along_the_best_direction": {"median_speed_km_per_s": 1.7, "median_lifetime_ps": 47, "percent_of_heat_capacity_that_carries_half_the_heat": 1.6}, "heat_carriers_along_the_worst_direction": {"median_speed_km_per_s": 1.2, "median_lifetime_ps": 92, "percent_of_heat_capacity_that_carries_half_the_heat": 0.16}, "frequency_below_which_heat_is_carried_cm-1": {"50%": 53, "90%": 102}, "percent_of_heat_by_frequency_cm-1": {"0 to 40": 40, "40 to 60": 22, "60 to 80": 17, "80 to 100": 8, "100 to 120": 11, "over 120": 2}, "percent_of_heat_by_branch": {"1": 8, "2": 7, "3": 7, "4": 4, "5": 7, "6": 6, "7 to 48": 62}, "modes_that_carry_the_most_heat": [{"branch": 9, "at": "q = (1/13, 0, 1/3)", "equivalent_wavevectors": 12, "frequency_cm-1": 35, "speed_km_per_s": 4.2, "lifetime_ps": 110, "percent_of_heat": 5.6}, {"branch": 3, "at": "q = (1/13, 0, 1/3)", "equivalent_wavevectors": 12, "frequency_cm-1": 22, "speed_km_per_s": 2.5, "lifetime_ps": 190, "percent_of_heat": 3.6}, {"branch": 9, "at": "q = (1/13, 0, 0)", "equivalent_wavevectors": 6, "frequency_cm-1": 35, "speed_km_per_s": 4.2, "lifetime_ps": 110, "percent_of_heat": 3.4}, {"branch": 2, "at": "q = (1/13, 0, 0)", "equivalent_wavevectors": 6, "frequency_cm-1": 21, "speed_km_per_s": 2.5, "lifetime_ps": 230, "percent_of_heat": 2.5}, {"branch": 10, "at": "q = (1/13, 0, 1/3)", "equivalent_wavevectors": 12, "frequency_cm-1": 36, "speed_km_per_s": 4.0, "lifetime_ps": 81, "percent_of_heat": 2.3}, {"branch": 4, "at": "q = (1/13, 0, 1/3)", "equivalent_wavevectors": 12, "frequency_cm-1": 23, "speed_km_per_s": 2.4, "lifetime_ps": 130, "percent_of_heat": 1.4}, {"branch": 9, "at": "q = (1/13, 1/13, 1/3)", "equivalent_wavevectors": 12, "frequency_cm-1": 56, "speed_km_per_s": 3.1, "lifetime_ps": 64, "percent_of_heat": 1.4}, {"branch": 11, "at": "q = (1/13, 0, 1/3)", "equivalent_wavevectors": 12, "frequency_cm-1": 39, "speed_km_per_s": 3.6, "lifetime_ps": 43, "percent_of_heat": 1.2}], "heat_capacity_weighted_anharmonic_linewidth_percent_of_frequency": 0.71, "cubic_forces_at_classical_thermal_displacements_percent_of_harmonic": 17, "four_phonon_percent_of_heat_carrying_phonons_scattering": 9, "tunnelling_percent_of_conductivity": 0}, "measured": ["Measured on GaSe (phase not stated): thermal conductivity 9 W/(m K) (in the basal plane).", "Measured on GaSe (P-6m2): thermal conductivity 16.2 W/(m K) (single crystal, in the basal plane, 300 K, read from curves of Guseinov & Rasulov 1966).", "Measured on GaSe (P-6m2): thermal conductivity 2 W/(m K) (single crystal, along c, 300 K, read from curves of Guseinov & Rasulov 1966)."], "ground_state": {"method": "r²SCAN+rVV10", "program": "dft", "energy_above_hull_meV_per_atom": 0, "magnetic_order": "none"}, "notes_on_the_results": {"notes": ["The conductivity would be 12% higher without four-phonon scattering, and 13% lower in the relaxation-time approximation.", "Our own correction for the longest sound waves, which phono3py's mesh samples poorly, gives 9% of the conductivity.", "By the fitted force constants, the lowest optical mode at Γ is 13 cm⁻¹, moving the atoms mostly perpendicular to c, with 53% of its kinetic energy on Se (16% on Se1 and 14% on Se2) and 47% on Ga (14% on Ga3 and 12% on Ga4); and the lowest mode of the waves that double the cell, at A, is 7 cm⁻¹, moving the atoms mostly perpendicular to c, with 53% of its kinetic energy on Se (13% on Se1 and 13% on Se2) and 47% on Ga (12% on Ga3 and 12% on Ga1). Under 40 cm⁻¹ the fit can be off by tens of cm⁻¹, and can hide a weak instability.", "In its harmonic spectrum, by frozen waves, a mode at Γ or on the zone's boundary is too soft, beside the calculation's noise, to be sure of its frequency or that it's real."]}, "run_times": {"this_property": ["Drawing of randomly displaced supercells: 2 s on 4 vCPUs (AMD EPYC).", "r²SCAN+rVV10 single point, 88 runs: from 16 s (48 atoms, 10 k-points) to 66 s (80 atoms, 12 k-points) on 16 vCPUs (AMD EPYC), summing to 45 min.", "r²SCAN DFPT permittivity and Born charges with their ground state (16 atoms, 64 k-points, 288-point k-mesh for the density and further k-points of its own for the field's response): 2.4 min on 16 vCPUs (AMD EPYC).", "phono3py and FourPhonon, phonon Boltzmann transport with three-phonon scattering and randomly sampled four-phonon processes, after a fit of force constants to given forces (16 atoms, 507 three-phonon q-points): 5.4 min on 16 vCPUs (Intel Xeon).", "Together these used 14 vCPU-hours."]}}